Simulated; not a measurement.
{"formula": "Ag2ZnSnTe4", "space_group": "I-4", "property": "point defect", "of": {"defect": "Te vacancy"}, "method": {"name": "r²SCAN+rVV10 supercell at one k-point, searched from several starting structures in PBEsol, corrected for its size, and set against HSE06's band edges", "program": "VASP 6.6.1, with our DFT code for the band edges and the permittivity, and pydefect 0.10.1 for the correction", "known_error": "Seven anion vacancies' levels were 0.6 eV from measured ones on average; formation energies were 0.5 eV off for Schottky and Frenkel pairs, nearly all in halides, and a like calculation of neutral oxygen vacancies was 0.8 eV off."}, "notes": ["Charges from +2 to 0 were calculated, in a supercell of 48 atoms whose images lie 11.8 Å apart. There, at one mean-value k-point, away from Γ, VASP relaxed seven defect structures with PBEsol, and then, with r²SCAN+rVV10, the best at each charge that the defect held. A relaxation stops, often at its first step in the second functional, once it is predicted to gain under 4 meV more in the first or 8 meV in the second, and that gain is counted. One that runs out of steps may have up to 50 meV left. The size correction (after Kumagai and Oba) uses a static permittivity of 11.2 to 11.9 by axis, from our DFT code's perturbation theory with r²SCAN. That functional gives this crystal a direct gap of only 0.45 eV, so the permittivity is a rough one, from a coarse k-mesh that avoids the points of high symmetry.", "The remaining notes are on the crystal's structure and ground state.", "The ground state's two gaps alone don't show whether spin–orbit coupling has inverted the bands.", "r²SCAN+rVV10 puts Cu's and Ag's filled d levels too high, so such a compound's gap is typically 0.6 to 1.1 eV too narrow, and can close.", "With spin–orbit coupling a gap in r²SCAN+rVV10 is usually too narrow, unless the bands are inverted, so it needn't be nearer the real one than the gap without."], "caution": "Some of these results are doubtful; see the notes after them.", "structure": {"cell": {"a": 6.388, "c": 12.38}, "sites": [["Ag", "2a", 0, 0, 0], ["Ag", "2c", 0, 0.5, 0.25], ["Zn", "2b", 0, 0, 0.5], ["Sn", "2d", 0, 0.5, 0.75], ["Te", "8g", 0.241, 0.2419, 0.3806]], "relaxed_in": "r²SCAN+rVV10", "starting_structure": "a calculated one, made by putting other elements into a structure from the Materials Project or the Crystallography Open Database and relaxing it with the learned potential PET-OMat"}, "values": {"host_band_gap_eV": 0.88, "stable_charges": [0], "further_charges_may_be_stable": true, "transition_levels": [], "formation_energy_with_fermi_level_at_valence_band_top_eV": {"0": 1.65}, "formation_energy_with_fermi_level_in_mid_gap_eV": 1.65, "growth_for_these_energies": {"favours_the_defect": "most", "chemical_potentials_from_elements_at_0_K_eV": {"Te": 0.0}, "in_equilibrium_with": ["the phases into which the crystal would decompose, in its place", "elemental Te"]}}, "ground_state": {"method": "r²SCAN+rVV10", "program": "our DFT code", "energy_above_hull_meV_per_atom": 18, "magnetic_order": "none"}, "notes_on_the_results": {"notes": ["Aligned by the mean electrostatic potential, HSE06's valence-band top lies 0.27 eV below r²SCAN+rVV10's, and its conduction-band bottom 0.19 eV above r²SCAN+rVV10's, whose gap is 0.42 eV with the supercell's settings. These values leave out spin–orbit coupling, which narrows the ground state's gap by 0.18 eV. Unless it is said below, a deep level stays put while those edges move, so its depth changes by that edge's shift.", "The defect seems to be neutral at every Fermi level, with no level in the gap. It isn't known whether the defect can turn positive.", "At a charge of 0, its nearest Zn (at first 2.63 Å away) moves about 0.65 Å outwards, its 2 nearest Ag (at first 2.77 Å away) move about 0.6 Å outwards, and its nearest Sn (at first 2.78 Å away) moves about 0.65 Å inwards.", "At a charge of +2 it or the atoms near it can rearrange, but the best such structure that was found seems to miss being stable by 0.68 eV (which isn't settled) where it comes nearest: its nearest Zn (at first 2.63 Å away) moves about 0.65 Å outwards, its 2 nearest Ag (at first 2.77 Å away) move about 0.65 Å outwards, and its nearest Sn (at first 2.78 Å away) moves about 0.2 Å inwards.", "These energies put the crystal 18 meV per atom above its competing phases of other formulas, which is within the functional's error, so it is taken as level with them, which narrows the chemical potentials' range or fixes them.", "No run was made at a negative charge, since the search stops where PBEsol shows no level of the defect's own for more electrons, so such a state isn't ruled out.", "This method gives each carrier all of its band edge's move from r²SCAN to HSE06, or none of it, though a carrier may really take a part. Carriers in a wide orbital are given all of it, which raises the calculated state by 0.5 eV at a charge of +2, and may be too much. So the energy at a charge of +2 turns on that, and isn't settled.", "These numbers aren't settled, and are only for information. With the Fermi level at the valence-band top, the formation energy came out at 2.33 eV at a charge of +2."]}, "run_times": {"this_property": ["Our DFT code, r²SCAN single point, 2 runs (8 atoms): 10 s (36 k-points) and 22 s (144 k-points) on 4 vCPUs.", "Our DFT code, r²SCAN single point with band energies, 2 runs (8 atoms, 5×5×5 k-mesh): 15 s (bands at 3 k-points) and 41 s (bands at 80 k-points) on 4 vCPUs.", "Our DFT code, HSE06 single point with band energies (8 atoms, 75 k-points, bands at 1 k-point): 80 s on 16 vCPUs (AMD EPYC).", "Our DFT code, HSE06 single point (8 atoms, 75 k-points): 65 s on 16 vCPUs (AMD EPYC).", "Our DFT code, r²SCAN single point with band energies (8 atoms, 75 k-points, bands at 4 k-points): 7 s on 4 vCPUs (Intel Xeon 6975P-C).", "Our DFT code, r²SCAN DFPT permittivity and Born charges with their ground state (8 atoms, 32 k-points): 1.8 min on 16 vCPUs (AMD EPYC).", "Our DFT code, r²SCAN DFPT Γ-point phonons with their ground state (8 atoms, 32 k-points): 62 min on 4 vCPUs (Intel Xeon Platinum 8488C).", "pydefect, finite-size charge corrections, 6 runs: 2 to 4 s each on 4 vCPUs (AMD EPYC), summing to 18 s.", "Its runs, timed or not, include those on the perfect crystal, and any on an element, but not those behind its hull of competing phases."]}}